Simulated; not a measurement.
{"formula": "Sr3GeO5", "space_group": "P4/ncc", "property": "band gap", "method": {"name": "HSE06, without phonons or spin–orbit coupling, but for the values that name the coupling", "program": "dft"}, "structure": {"origin_choice": 2, "cell": {"a": 7.074, "c": 11.116}, "sites": [["Sr", "4c", 0.25, 0.25, 0.0114], ["Sr", "8f", 0.0558, 0.9442, 0.25], ["Ge", "4b", 0.75, 0.25, 0], ["O", "4c", 0.25, 0.25, 0.2921], ["O", "16g", 0.0755, 0.663, 0.4023]], "relaxed_in": "r²SCAN", "starting_structure": "a calculated one from the Alexandria database"}, "values": {"band_gap_eV": 4.63, "gap_type": "direct", "valence_top_at": "Γ", "conduction_bottom_at": "Γ", "least_direct_gap_eV": 4.63, "band_gap_with_spin_orbit_eV": 4.63}, "ground_state": {"method": "r²SCAN", "program": "dft", "energy_above_hull_meV_per_atom": 6, "band_gap_eV": 3.67, "magnetic_order": "none"}, "notes_on_the_results": {"notes": ["Spin–orbit coupling doesn't change the gap in r²SCAN on this structure, and so is taken not to change HSE06's."], "on_the_method": {"known_error": "In our tests on crystals other than halides to which it gave 4 to 6 eV, HSE06 missed 14 measured band gaps by 0.4 eV on average, nearly always too narrow, and 28 edges of absorption by as much, either way."}}, "run_times": {"this_property": ["HSE06 single point with band energies (36 atoms, 18 k-points, bands at 1 k-point): 53 s on 16 vCPUs (AMD EPYC).", "r²SCAN+SOC single point with band energies (36 atoms, 16 k-points, with a search for the band edges over many further k-points): 39 s on 16 vCPUs (AMD EPYC).", "Together these used 25 vCPU-minutes.", "Of these, the runs added for a study of the band edges with spin–orbit coupling (methods run: r²SCAN+SOC) used 10 vCPU-minutes.", "A calculation may also rest on runs that weren't added for it."]}}